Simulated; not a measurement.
{"formula": "Nb2Sn", "space_group": "I4/mmm", "property": "phonon-limited electrical resistivity", "method": {"name": "Harmonic phonons and their coupling to the electrons by linear response in PBEsol, with spin–orbit coupling, and then the Boltzmann equation, whose result our own script scales to the converged plasma energy", "program": "dft", "known_error": "In our tests on 16 heavy metals it gave 0.6 to 1.3 times the measured resistivities, and typically 0.85 times."}, "notes": ["The mesh of phonons stands for a supercell 13 Å wide. The electrons' smearing of 0.4 eV, with which the phonons were calculated, can hide a weak charge-density wave. For the sums over the Fermi surface, the phonons and their coupling were interpolated onto a much denser mesh.", "The resistivity that is given without an axis is the inverse of the conductivity's mean over directions, the mean free path is a mean too, and the plasma energy a root mean square.", "In our tests on 19 superconductors, which were without spin–orbit coupling, λ in PBEsol missed the value inferred from experiment by a factor of 1.4 on average.", "It's in PBEsol since we don't run r²SCAN's linear response with spin–orbit coupling."], "caution": "Some of these results are doubtful; see the notes after them.", "structure": {"cell": {"a": 3.551, "c": 9.108}, "sites": [["Nb", "4e", 0, 0, 0.3263], ["Sn", "2a", 0, 0, 0]], "relaxed_in": "r²SCAN", "starting_structure": "a calculated one from the Alexandria database"}, "values": {"resistivity_300K_microohm_cm": 23, "resistivity_by_axis_300K_microohm_cm": {"a": 25, "c": 20}, "resistivity_rise_300K_percent_per_K": 0.37, "resistivity_77K_microohm_cm": 3.1, "resistivity_of_8nm_wire_along_best_of_three_axes_300K_microohm_cm": 31, "current_weighted_mean_free_path_300K_nm": 7.4, "drude_lifetime_300K_fs": 13, "electronic_thermal_conductivity_by_wiedemann_franz_300K_W_per_m_K": 32, "plasma_energy_eV": 4.0, "plasma_energy_by_axis_eV": {"a": 3.8, "c": 4.4}, "root_mean_square_fermi_speed_1e6_m_per_s": 0.49, "states_of_both_spins_at_fermi_level_per_eV_per_atom": 0.48, "electron_phonon_coupling_lambda": 0.3, "transport_electron_phonon_coupling": 0.34, "phonon_energy_below_which_half_of_the_transport_coupling_lies_meV": 21, "phonon_energy_below_which_half_of_the_resistivity_at_77K_lies_meV": 18}, "ground_state": {"method": "r²SCAN", "program": "dft", "energy_above_hull_meV_per_atom": 16, "magnetic_order": "none"}, "notes_on_the_results": {"notes": ["The values aren't for the structure given, but for the one to which it relaxes again in PBEsol without spin–orbit coupling, where its volume is 2.4% smaller.", "In μΩ cm, the resistivity is 1207 times the transport coupling, λ_tr, over the square of the plasma energy in eV, times 0.95 for how fully 300 K excites the phonons, and times 0.96 for the rest: the current favours the states that scatter least, and the bands change within kT of the Fermi level. The rise with temperature and the value at 77 K are by Ziman's formula, which at 77 K lay 10 to 80% above the full Boltzmann equation in our tests.", "The wire is a square one along c, the best of three directions at right angles, whose walls scatter every electron diffusely. Wires in other directions may differ: in our two tests on cubic metals, they gave up to 7% more in NiAl, and about twice as much in ReO₃.", "The mean free path isn't scaled to the converged plasma energy, and its convergence with the mesh for the Fermi surface wasn't checked. With an eighth of the points on the mesh for the Fermi surface, the resistivity comes out within 1%, and the wire's differs by 1%. The full mesh's density of states is within 3% of the converged one. The phonons' own mesh wasn't refined. At q = (0.5, 0, 0.5) in the reciprocal axes of the cell that is given, where a distortion would double the primitive cell, the phonons are merely interpolated, so an instability there could be missed."]}, "run_times": {"this_property": ["PBEsol single point (3 atoms, 147 k-points): 5 s on 4 vCPUs (Intel Xeon Platinum 8259CL).", "PBEsol relaxation, 2 runs (3 atoms): 9 s (800 k-points, 6 steps) and 29 s (4,000 k-points, 5 steps) on 4 vCPUs (Intel Xeon).", "PBEsol+SOC DFPT electron–phonon coupling with its ground state, Boltzmann resistivity and Eliashberg equations (3 atoms, 864 k-points, 32-point q-mesh, 16,384-point fine k- and q-mesh): 52 min on 60 vCPUs (Intel Xeon).", "Together these used 52 vCPU-hours."]}}